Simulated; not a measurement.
{"formula": "AgTe", "space_group": "Pnma", "property": "the gap, split-off energies, and Rashba and valley splittings of an insulator", "method": {"name": "a study of the band edges with spin–orbit coupling, starting from the crystal as relaxed in r²SCAN+rVV10", "program": "dft", "settings": {"functional": "r2SCAN"}, "run_in": "r²SCAN with spin–orbit coupling", "as_run": ["The DFT code calculated the crystal again in r²SCAN with spin–orbit coupling, self-consistently and with no atom moved."], "in_general": "The DFT code finds the band edges self-consistently with spin–orbit coupling, on the ground state's structure. A Rashba or other linear coefficient is half the slope at which the spins' branches part, from where time reversal joins them. In r²SCAN, split-off energies lie typically 5% under the measurements in Carrier and Wei (arXiv:cond-mat/0403409). One giant Rashba splitting matches Sakano's photoemission (arXiv:1205.3005). The gaps are too narrow. The DFT code gives the levels and spins. Our own scripts take their differences and slopes, and take the crystal field out of a split-off energy by Hopfield's model."}, "notes": ["The DFT code calculated the crystal again in r²SCAN with spin–orbit coupling, self-consistently and with no atom moved.", "The crystal has an inversion, which with time reversal keeps every level twofold, so no band's spins are split."], "structure": {"cell": {"a": 19.889, "b": 8.942, "c": 4.656}, "sites": [["Ag", "4c", 0.0579, 0.25, 0.2106], ["Ag", "4c", 0.3457, 0.25, 0.2152], ["Ag", "8d", 0.0688, 0.0039, 0.6088], ["Te", "4c", 0.2402, 0.25, 0.8106], ["Te", "4c", 0.4747, 0.25, 0.7989], ["Te", "8d", 0.1586, 0.0227, 0.069]], "relaxed_in": "r²SCAN+rVV10", "starting_structure": "a measured one from the Crystallography Open Database"}, "values": {"band_gap_with_spin–orbit_coupling_in_r²SCAN_in_eV": 0.49, "split-off_energy_of_the_valence_edge_in_r²SCAN_in_eV": null, "spin_splitting_at_the_valence_edge_in_r²SCAN_in_meV": 0, "linear_coefficient_of_the_valence_edge's_spin_splitting_in_r²SCAN_in_eV_Å": 0, "share_of_Rashba's_pattern_in_the_valence_edge's_spins_in_r²SCAN_in_%": 0, "share_of_the_valence_edge's_spins_on_one_axis_in_r²SCAN_in_%": null, "overall_share_of_the_valence_edge's_spins_on_one_axis_in_r²SCAN_in_%": null, "split-off_energy_of_the_conduction_edge_in_r²SCAN_in_eV": null, "spin_splitting_at_the_conduction_edge_in_r²SCAN_in_meV": 0, "linear_coefficient_of_the_conduction_edge's_spin_splitting_in_r²SCAN_in_eV_Å": 0, "share_of_Rashba's_pattern_in_the_conduction_edge's_spins_in_r²SCAN_in_%": 0, "share_of_the_conduction_edge's_spins_on_one_axis_in_r²SCAN_in_%": null, "overall_share_of_the_conduction_edge's_spins_on_one_axis_in_r²SCAN_in_%": null, "valley_splitting_of_the_valence_edge_in_r²SCAN_in_meV": 0}, "notes_on_the_results": {"notes": ["Band gap with the coupling: 0.49 eV, indirect, from a point near k = (0, 0, 0.08) to Γ, against 0.55 eV without it. At the conduction edge's k-point the direct gap is only 4.8 meV wider. Here k is in the reciprocal axes of the conventional cell.", "Without the coupling, neither edge is a threefold level that lies clear of the other bands, so no split-off energy is given."]}, "run_times": {"this_calculation": ["r²SCAN single point (32 atoms, 12 k-points): 37 s on 4 vCPUs (Intel Xeon).", "r²SCAN single point (32 atoms, 48 k-points): 31 s on 16 vCPUs (Intel Xeon).", "r²SCAN single point with band energies, 2 runs (32 atoms, 30 k-points): 35 s (bands at 12 k-points) and 41 s (bands at 52 k-points) on 16 vCPUs.", "r²SCAN+SOC single point with band energies (32 atoms, 20 k-points, with a search for the band edges over many further k-points): 53 s on 16 vCPUs (AMD EPYC).", "Together these used 45 vCPU-minutes."]}}